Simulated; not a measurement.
{"formula": "LuRh2", "space_group": "Fd-3m", "property": "surface energy and work function", "of": {"face": "(3 1 1)", "termination": "half a plane of Rh, with Lu at 0.84 Å beneath it as cut"}, "method": {"name": "r²SCAN on a slab", "program": "dft", "known_error": "In our r²SCAN tests, work functions were 0.2 eV too low on average and up to 0.7 (37 faces of 16 crystals), and five elements' mean surface energies within 21% of measurement; compounds' are untested."}, "notes": ["The surface stress is rough: in our test on one face of a metal, it went from 0.8 to 1.9 N/m with the mesh and the thickness.", "The cut leaves half of one plane on each side, and a face that ends in a whole plane can have very different values.", "The cut breaks 32.9 Lu–Rh (3.07 Å), 15.4 Rh–Rh (2.62 Å) and 6.6 Lu–Lu (3.21 Å) bonds per nm², for the two new faces together.", "The slab is bare and stoichiometric. A learned potential (PET-OMat) chose its cut and starting positions, from which r²SCAN relaxed it. A reconstruction may have been missed, and no other thickness was tried."], "values": {"surface_energy_J_per_m2": 2.0, "work_function_eV": 3.98, "tensile_surface_stress_averaged_over_directions_N_per_m": 2.4, "outer_atoms_move_out_from_slab_middle_A": {"Rh": -0.25}}, "structure": {"origin_choice": 2, "cell": {"a": 7.415}, "sites": [["Lu", "8a", 0.125, 0.125, 0.125], ["Rh", "16d", 0.5, 0.5, 0.5]], "relaxed_in": "r²SCAN", "starting_structure": "a measured one from the Crystallography Open Database", "slab": {"atoms": 60, "thickness_A": 11.2, "surface_cell": {"a": 5.24, "b": 17.39, "gamma": 90.0}}}, "ground_state": {"method": "r²SCAN", "program": "dft", "energy_above_hull_meV_per_atom": 0, "magnetic_order": "none"}, "notes_on_the_results": {"notes": ["Another cut of this face gives 2.01 J/m², as the mean of its two sides."]}, "run_times": {"this_property": ["The learned potential PET-OMat, first guess at the structure, which DFT may not use (6 atoms): 8 s on 4 vCPUs (AMD EPYC).", "The learned potential PET-OMat, screening and relaxations of candidate slabs, 3 runs (at most 112 atoms): from 37 s (1 face) to 2.6 min (7 faces) on 16 vCPUs, summing to 4.2 min.", "r²SCAN relaxation in a fixed cell, 8 runs (cell with vacuum): from 21 s (24 atoms, 49 k-points, 4 steps) to 3.0 min (60 atoms, 21 k-points, 6 steps) on 16 vCPUs, summing to 11 min.", "r²SCAN single point, 12 runs: from 27 s (12 atoms, 1,152 k-points) to 2.6 min (48 atoms, 66 k-points, cell with vacuum) on 16 vCPUs, summing to 17 min.", "r²SCAN single point, 3 runs (6 atoms): from 64 s (1,936 k-points) to 1.8 min (1,914 k-points) on 4 vCPUs (Intel Xeon), summing to 4.1 min.", "Together these used 8.8 vCPU-hours.", "These runs were for 8 cuts of its faces together."]}}